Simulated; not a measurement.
{"formula": "CaCuGe3", "space_group": "C2/m", "property": "Bader charges", "method": {"name": "r²SCAN, with Bader's analysis of the density", "program": "our DFT code", "known_error": "In our tests on over 100 crystals, our DFT code's and VASP's mean charges of an element differed by 0.01 e in the median, and by about 0.3 e at most, in perchlorates, where our DFT code's match a calculation with all the electrons."}, "notes": ["Sites are numbered by element in the order of the structure's list, and are given only where an element's atoms differ by 0.05 e or more.", "A Bader charge is not an oxidation state: in a salt it's usually smaller, and in an alloy it also counts how the atoms share the space.", "Our own script averages the atoms' charges, and gives any maximum of the density on a bond between two like atoms of a non-metal or metalloid to those atoms.", "Electrons between the atoms, as in an electride, count as an atom's unless the density has a maximum there."], "structure": {"cell": {"a": 21.944, "b": 4.202, "c": 4.165, "beta": 90.14}, "sites": [["Ca", "4i", 0.0819, 0, 0.2532], ["Cu", "4i", 0.3618, 0, 0.2728], ["Ge", "4i", 0.1947, 0, 0.8047], ["Ge", "4i", 0.3065, 0, 0.7608], ["Ge", "4i", 0.4689, 0, 0.2499]], "relaxed_in": "r²SCAN", "starting_structure": "a calculated one from the Alexandria database"}, "values": {"mean_charges_e": {"Ca": 1.39, "Cu": -0.28, "Ge": -0.37}, "charges_of_unlike_sites_e": {"Ge1": -0.17, "Ge2": -0.17, "Ge3": -0.78}, "mean_basin_volumes_Å3": {"Ca": 13.8, "Cu": 15.5, "Ge": 22.2}}, "ground_state": {"method": "r²SCAN", "program": "our DFT code", "energy_above_hull_meV_per_atom": 64, "magnetic_order": "none"}, "run_times": {"this_property": ["Our DFT code, r²SCAN single point with Bader charges (10 atoms, 480 k-points): 17 s on 16 vCPUs (Intel Xeon)."]}}